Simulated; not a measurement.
{"formula": "KCu2IBr2", "space_group": "P2_1/m", "property": "electric field gradients and quadrupole couplings", "method": {"name": "r²SCAN+rVV10", "program": "dft", "known_error": "In our tests on 74 crystals, 83 quadrupole couplings of various elements lay typically 10% from the measured ones, and within 25% four times in five, though small ones can be far off."}, "notes": ["The gradients are for atoms at rest. Vzz is the tensor's principal value of largest size. A coupling is the size of eQVzz/h, for the isotope's tabulated quadrupole moment Q (Stone, IAEA, INDC(NDS)-0833, 2021). A site's number counts its element's sites in the structure's order.", "Spin–orbit coupling is left out, which can move the gradients at and beside I. In our tests it moved some heavy elements' by next to nothing, and Bi's in Bi₂Se₃ by over half.", "The remaining notes are on the crystal's structure and ground state.", "r²SCAN binds monovalent Cu in halides too weakly against divalent Cu and the metal, by 0.3 to 0.5 eV for each Cu atom in our tests against measurement. So it makes the real CuCl, CuBr and CuI unstable, and halides with less Cu too stable.", "r²SCAN+rVV10 puts Cu's and Ag's filled d levels too high, so such a compound's gap is typically 1 to 2 eV too narrow, and can close."], "structure": {"cell": {"a": 7.692, "b": 5.286, "c": 8.548, "beta": 110.22}, "sites": [["K", "2e", 0.1736, 0.25, 0.3646], ["Cu", "4f", 0.3907, 0.4996, 0.8482], ["I", "2e", 0.708, 0.25, 0.9246], ["Br", "2e", 0.0994, 0.25, 0.7191], ["Br", "2e", 0.6091, 0.25, 0.3976]], "relaxed_in": "r²SCAN+rVV10", "starting_structure": "a calculated one from the Open Quantum Materials Database"}, "values": {"sites": {"K": {"Vzz_1e21_V_per_m2": 0.86, "asymmetry": 0.36, "isotope": "39K", "quadrupole_coupling_size_MHz": 1.25, "highest_NQR_line_MHz": 0.638}, "Cu": {"Vzz_1e21_V_per_m2": 1.93, "asymmetry": 0.62, "Vzz_axis": "at 88° to its shortest bond (to Br)", "isotope": "63Cu", "quadrupole_coupling_size_MHz": 10.3, "highest_NQR_line_MHz": 5.46}, "I": {"Vzz_1e21_V_per_m2": 31.9, "asymmetry": 0.27, "isotope": "127I", "quadrupole_coupling_size_MHz": 531, "highest_NQR_line_MHz": 157}, "Br1": {"Vzz_1e21_V_per_m2": 19.4, "asymmetry": 0.61, "isotope": "79Br", "quadrupole_coupling_size_MHz": 145, "highest_NQR_line_MHz": 76.9}, "Br2": {"Vzz_1e21_V_per_m2": 20.0, "asymmetry": 0.59, "isotope": "79Br", "quadrupole_coupling_size_MHz": 149, "highest_NQR_line_MHz": 78.9}}}, "ground_state": {"method": "r²SCAN+rVV10", "program": "dft", "energy_above_hull_meV_per_atom": 12, "magnetic_order": "none"}, "notes_on_the_results": {"notes": ["By Löwdin's projections, Cu's d orbitals hold 9.88 electrons, and dxy + dx²−y² − (dxz + dyz)/2 − dz² is +0.01, with z along the axis of Vzz. These counts move charge from anions to cations, so they compare only between sites with like neighbours, and to about 0.03 electron. A positive imbalance makes Vzz more positive, but uneven p orbitals, which aren't counted, often outweigh it."]}, "run_times": {"this_property": ["r²SCAN+rVV10 single point with electric field gradients (12 atoms, 120 k-points): 14 s on 16 vCPUs (Intel Xeon).", "r²SCAN+rVV10 single point (12 atoms, 120 k-points): 21 s on 16 vCPUs (Intel Xeon).", "Together these used 9.3 vCPU-minutes."]}}